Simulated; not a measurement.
{"formula": "SiC", "crystal": "4H-SiC", "space_group": "P6_3mc", "property": "how much a point defect lowers the lattice thermal conductivity", "of": {"defect": "Ag on C's site", "site": "2b (0.3333, 0.6667, 0.4381)", "charge": 3, "unpaired_electrons": 0, "guest's_distance_from_that_site_in_r²SCAN_Å": 0.1, "masses_amu": {"Ag": 107.9, "C": 12.0}, "1e20_per_cm3_as_percent_of_the_atoms": 0.1}, "series": ["Defects on C's site in 4H-SiC, at a charge of +3, as scatterers of heat", "Ag on C's site in 4H-SiC, at each charge, as a scatterer of heat", "Ag on C's site in different crystals, at a charge of +3, as a scatterer of heat"], "method": {"programs": "VASP 6.6.1 for the forces, phono3py 4.13 for three-phonon scattering and the Boltzmann equation, FourPhonon 1.3 for four-phonon scattering, and our own scripts for the sum over the three lowest branches, isotope scattering (by Tamura's formula), relaxations, force constants and T-matrix", "steps": ["The defect's spin and starting structure were taken from a separate search of ours in VASP, among several structures. By that search's energies in r²SCAN, set against HSE06's band edges, this is its stable charge for Fermi levels from 0 to 1.17 eV above the valence-band top, in a gap of 3.14 eV.", "It was relaxed in r²SCAN in supercells of 72 and 256 sites, and from r²SCAN's structure in HSE06 and in PBEsol in 72, each at that method's own lattice constants, in a uniform background charge. Since one k-point can distort a defect in the small supercell, r²SCAN relaxed it there with 3 symmetric ones, and the force that one alone then leaves was taken out of the other two methods' relaxations. Its distances and stretching constants are given for the large supercell in r²SCAN, and for the small one in the other two.", "In each of those, force constants were calculated for the guest and its first neighbours, and for any far-moved or spin-bearing atoms and their neighbours, by moves of ±0.02 Å, with symmetry used for equivalent atoms. HSE06 and PBEsol take the change from the small supercell to the large one from r²SCAN. Further out, to about 8 Å, the change in the force constants comes from the defect's strain and the pure crystal's third-order constants.", "Each phonon's rate of scattering is the T-matrix's, which holds to all orders for one defect in an endless crystal (after Mingo and others, 2010). It's averaged over the defect's orientations, multiplied by the concentration, and added to the phonon's other rates. A rate that is given for a frequency is a weighted mean over the phonons within about 12% of it, each scaled to it as the fourth power (or within about 20% and as the square, for the pure crystal's). So near a sharp resonance it can be far from the rate at that very frequency. Mass and bonds interfere, so their separate parts don't add up to the whole. A resonance here is a frequency at which one scattering channel's phase shift rises through an odd multiple of π/2, where that channel scatters as strongly as it can. It may be sharp or very broad, and is counted only if the shift goes on by at least 0.1π before it falls back. The shifts are found with the crystal's spectrum smoothed over about 0.2% of its highest frequency, so a resonance that needs a sharper feature of that spectrum, such as a flat band's edge, isn't counted. In 200 tests on coarser grids of frequencies and wavevectors, 96% gave the same result within 3%. In the others the lowest resonance moved by up to 60%, or was found on only one grid.", "The pure crystal was relaxed in each method, at 0 K and with no thermal expansion. HSE06's was relaxed in r²SCAN with the hybrid's change in the forces and stress added, as found in a supercell of 72 atoms.", "Its harmonic force constants come from moving each atom by ±0.02 Å, in r²SCAN in a supercell of 256 atoms. HSE06's and PBEsol's are those, plus the method's own difference from r²SCAN in 72 atoms. Each supercell has one k-point, away from Γ, and a cutoff of 420 eV. The dipoles' long-range part has VASP's Born charges in PBEsol, and the electronic permittivity in r²SCAN from our DFT code. It's multiplied by 1.02 in HSE06 and 0.92 in PBEsol, as fitted to their distant force constants.", "Its third- and fourth-order constants were fitted to the forces in small, randomly shaken supercells, in r²SCAN and in PBEsol. HSE06 has no fit of its own. It takes r²SCAN's, with the third order multiplied by 1.03, the ratio of the two methods' cubic forces in one shaken supercell.", "The conductivity is the lattice's alone, with three-phonon, four-phonon and natural isotope scattering, and is a mean over directions unless one is named. Relaxation times were summed over a mesh of 3,703 wavevectors, except in the three lowest branches, which our own script summed over 6,000 distinct ones that crowd towards Γ. There the three- and four-phonon rates are interpolated, with the three-phonon ones near Γ calculated on meshes two and four times as fine. For longer waves than were calculated, both are taken to fall as the square of the frequency. What the full solution of the Boltzmann equation adds to the relaxation times' result was taken from a mesh of 1,125 wavevectors, and the tunnelling between branches was added."], "known_error": "This method missed our pass mark against measurements at 300 K. For 11 impurities that give few free carriers, r²SCAN's added thermal resistivity is typically off by a factor of 1.6, either way, where the mark was 1.5. The worst three are off by 2.5 to 3, and the conductivity itself typically by 22%. Of 21 pairs of their samples that differ clearly, 15 are in the right order. A twelfth impurity gave no result. It's much worse for dopants that give free carriers. For five in Si, 3C-SiC and GaN, the measured added resistivity is typically four times r²SCAN's, and can be far more, probably because the carriers' own scattering is left out. So these values aren't those of a crystal with that many free carriers. The change in the force constants is cut off beyond the nearest atoms, in every method alike. Against r²SCAN's own forces for a frozen sound wave, on ten dopants, that put the bonds' part of the scattering off by about 10% in the middle of the acoustic band, and by a typical factor of 1.5 (2.7 at worst) at the lowest frequencies tested, either way. Against published calculations of 12 defects, r²SCAN's added resistivity is within 40% for nine. For three shallow dopants it's about two to four times smaller than theirs, which we haven't explained."}, "results": {"r²SCAN": {"mean_conductivity_at_300_K_without_free_carriers_W_per_m_K": {"pure": 412, "1e17 per cm³": 406, "1e18 per cm³": 388, "1e19 per cm³": 320, "1e20 per cm³": 144, "1e21 per cm³": 34.9}, "defects_per_cm3_that_lower_it_by": {"a tenth": 2.5e+18, "half": 4.7e+19}, "with_1e20_defects_per_cm3": {"fall_at_300_K_percent": 65, "added_thermal_resistivity_at_300_K_m_K_per_kW": 4.5, "conductivity_at_300_K_with_part_of_the_scattering_W_per_m_K": {"the change of mass alone": 152, "the change of the bonds alone": 169}, "other_conductivities_W_per_m_K": {"across c, at 300 K": {"pure": 438, "with_defects": 150}, "along c, at 300 K": {"pure": 360, "with_defects": 133}, "at 200 K": {"pure": 898, "with_defects": 193}, "at 400 K": {"pure": 260, "with_defects": 117}, "at 600 K": {"pure": 150, "with_defects": 85.6}, "with boundaries that limit free paths to 20 nm, at 300 K": {"pure": 32.1, "with_defects": 24.3}, "with boundaries that limit free paths to 100 nm, at 300 K": {"pure": 93.8, "with_defects": 52.8}, "with boundaries that limit free paths to 1000 nm, at 300 K": {"pure": 233, "with_defects": 95.2}}, "below_which_half_of_the_heat_is_carried_by_relaxation_times_at_300_K": {"frequency_THz": {"pure": 5.1}, "free_path_nm": {"pure": 700}}, "mean_scattering_rates_of_phonons_at_300_K_per_ns": {"2 THz": {"by_their_mass_alone": 1.1, "in_the_pure_crystal": 1.9}, "3 THz": {"by_their_mass_alone": 7.9, "in_the_pure_crystal": 6.6}, "4 THz": {"by_their_mass_alone": 50, "in_the_pure_crystal": 6.6}, "6 THz": {"by_their_mass_alone": 350, "in_the_pure_crystal": 22}, "8 THz": {"by_their_mass_alone": 85, "in_the_pure_crystal": 30}, "12 THz": {"by_their_mass_alone": 74}}}, "lowest_resonance": {"frequency_THz": 1.8}, "the_guest's_neighbours": [{"to": "4 Si", "distance_Å": 2.31, "stretching_constant_eV_per_Å2": 10.3}], "C's_neighbours_in_the_pure_crystal": [{"to": "3 Si", "distance_Å": 1.88, "stretching_constant_eV_per_Å2": 10.3}, {"to": "1 Si", "distance_Å": 1.89, "stretching_constant_eV_per_Å2": 9.6}], "principal_stiffnesses_against_moving_that_atom_alone_eV_per_Å2": {"Ag": [12.4, 12.4, 14.3], "C in the pure crystal": [25.0, 25.5, 25.5]}}, "HSE06": {"mean_conductivity_at_300_K_without_free_carriers_W_per_m_K": {"pure": 454, "1e17 per cm³": 447, "1e18 per cm³": 428, "1e19 per cm³": 344, "1e20 per cm³": 145, "1e21 per cm³": 33.6}, "defects_per_cm3_that_lower_it_by": {"a tenth": 2.4e+18, "half": 4.1e+19}, "with_1e20_defects_per_cm3": {"fall_at_300_K_percent": 68, "added_thermal_resistivity_at_300_K_m_K_per_kW": 4.7, "conductivity_at_300_K_with_part_of_the_scattering_W_per_m_K": {"the change of mass alone": 160, "the change of the bonds alone": 163}, "other_conductivities_W_per_m_K": {"across c, at 300 K": {"pure": 482, "with_defects": 152}, "along c, at 300 K": {"pure": 396, "with_defects": 133}, "at 200 K": {"pure": 973, "with_defects": 189}, "at 400 K": {"pure": 287, "with_defects": 120}, "at 600 K": {"pure": 165, "with_defects": 89.3}, "with boundaries that limit free paths to 20 nm, at 300 K": {"pure": 33.0, "with_defects": 24.7}, "with boundaries that limit free paths to 100 nm, at 300 K": {"pure": 98.2, "with_defects": 53.5}, "with boundaries that limit free paths to 1000 nm, at 300 K": {"pure": 251, "with_defects": 97.5}}, "below_which_half_of_the_heat_is_carried_by_relaxation_times_at_300_K": {"frequency_THz": {"pure": 5.1}, "free_path_nm": {"pure": 820}}, "mean_scattering_rates_of_phonons_at_300_K_per_ns": {"2 THz": {"by_their_mass_alone": 1.1, "in_the_pure_crystal": 1.8}, "3 THz": {"by_their_mass_alone": 7.9, "in_the_pure_crystal": 6.0}, "4 THz": {"by_their_mass_alone": 50, "in_the_pure_crystal": 5.9}, "6 THz": {"by_their_mass_alone": 350, "in_the_pure_crystal": 20}, "8 THz": {"by_their_mass_alone": 84, "in_the_pure_crystal": 30}, "12 THz": {"by_their_mass_alone": 73, "in_the_pure_crystal": 91}}}, "lowest_resonance": {"frequency_THz": 1.5}, "the_guest's_neighbours": [{"to": "3 Si", "distance_Å": 2.31, "stretching_constant_eV_per_Å2": 10.2}, {"to": "1 Si", "distance_Å": 2.31, "stretching_constant_eV_per_Å2": 10.2}], "C's_neighbours_in_the_pure_crystal": [{"to": "3 Si", "distance_Å": 1.88, "stretching_constant_eV_per_Å2": 10.8}, {"to": "1 Si", "distance_Å": 1.89, "stretching_constant_eV_per_Å2": 10.1}], "principal_stiffnesses_against_moving_that_atom_alone_eV_per_Å2": {"Ag": [11.0, 11.0, 14.2], "C in the pure crystal": [25.8, 26.3, 26.3]}}, "PBEsol": {"mean_conductivity_at_300_K_without_free_carriers_W_per_m_K": {"pure": 415, "1e17 per cm³": 409, "1e18 per cm³": 391, "1e19 per cm³": 322, "1e20 per cm³": 141, "1e21 per cm³": 33.5}, "defects_per_cm3_that_lower_it_by": {"a tenth": 2.7e+18, "half": 4.5e+19}, "with_1e20_defects_per_cm3": {"fall_at_300_K_percent": 66, "added_thermal_resistivity_at_300_K_m_K_per_kW": 4.7, "conductivity_at_300_K_with_part_of_the_scattering_W_per_m_K": {"the change of mass alone": 147, "the change of the bonds alone": 162}, "other_conductivities_W_per_m_K": {"across c, at 300 K": {"pure": 440, "with_defects": 146}, "along c, at 300 K": {"pure": 363, "with_defects": 129}, "at 200 K": {"pure": 888, "with_defects": 184}, "at 400 K": {"pure": 262, "with_defects": 115}, "at 600 K": {"pure": 151, "with_defects": 85.2}, "with boundaries that limit free paths to 20 nm, at 300 K": {"pure": 31.6, "with_defects": 23.8}, "with boundaries that limit free paths to 100 nm, at 300 K": {"pure": 92.0, "with_defects": 51.4}, "with boundaries that limit free paths to 1000 nm, at 300 K": {"pure": 230, "with_defects": 93.0}}, "below_which_half_of_the_heat_is_carried_by_relaxation_times_at_300_K": {"frequency_THz": {"pure": 4.9}, "free_path_nm": {"pure": 850}}, "mean_scattering_rates_of_phonons_at_300_K_per_ns": {"2 THz": {"by_their_mass_alone": 1.2, "in_the_pure_crystal": 2.2}, "3 THz": {"by_their_mass_alone": 9.8, "in_the_pure_crystal": 6.0}, "4 THz": {"by_their_mass_alone": 71, "in_the_pure_crystal": 5.8}, "6 THz": {"by_their_mass_alone": 260, "in_the_pure_crystal": 23}, "8 THz": {"by_their_mass_alone": 73}, "12 THz": {"by_their_mass_alone": 80}}}, "lowest_resonance": {"frequency_THz": 1.7}, "the_guest's_neighbours": [{"to": "4 Si", "distance_Å": 2.31, "stretching_constant_eV_per_Å2": 10.2}], "C's_neighbours_in_the_pure_crystal": [{"to": "3 Si", "distance_Å": 1.88, "stretching_constant_eV_per_Å2": 10.4}, {"to": "1 Si", "distance_Å": 1.9, "stretching_constant_eV_per_Å2": 9.7}], "principal_stiffnesses_against_moving_that_atom_alone_eV_per_Å2": {"Ag": [11.7, 11.7, 13.5], "C in the pure crystal": [23.9, 24.5, 24.5]}}}, "structure": {"host": {"cell_in_Å": {"r²SCAN": {"a": 3.076, "c": 10.071}, "HSE06": {"a": 3.069, "c": 10.048}, "PBEsol": {"a": 3.079, "c": 10.08}}, "sites_in_r²SCAN": [["Si", "2a", 0.0, 0.0, 0.0], ["Si", "2b", 0.3333, 0.6667, 0.25], ["C", "2a", 0.0, 0.0, 0.1874], ["C", "2b", 0.3333, 0.6667, 0.4381]], "starting_structure": "a calculated one from the Alexandria database"}, "the_guest's_place_in_r²SCAN_as_fractions_of_the_cell": [0.334, 0.667, 0.428], "nearby_atoms_in_r²SCAN_in_Å_from_the_guest_with_x_along_a_and_y_in_the_plane_of_a_and_b": [["Ag", 0.0, 0.0, 0.0], ["Si", 0.0, -2.14, 0.88], ["Si", 0.0, 0.0, -2.31], ["Si", -1.85, 1.07, 0.88], ["Si", 1.85, 1.07, 0.88], ["C", 1.57, 0.9, -2.47], ["C", 0.0, -1.81, -2.47], ["C", -1.57, 0.9, -2.47], ["C", -1.55, 2.69, 0.09], ["C", 1.56, -2.69, 0.09], ["C", 3.11, 0.0, 0.09], ["C", 1.55, 2.69, 0.09], ["C", -3.11, 0.0, 0.09], ["C", -1.56, -2.69, 0.09], ["C", 0.0, -1.8, 2.67], ["C", -1.56, 0.9, 2.67], ["C", 1.55, 0.9, 2.67]]}, "notes": {"on all the methods": ["These values are for this defect alone, spread at random, with no clusters or precipitates. The higher concentrations may be far more than the crystal can dissolve.", "A charged defect comes with free carriers or with other defects that balance its charge, and their own scattering is left out, as is any heat that carriers conduct. For a shallow dopant, the free carriers can scatter more than the dopant does.", "The charge's pull on the ions is included only within the supercell. In 16 tests in r²SCAN, carrying it on to 11 Å by Coulomb's law typically raised the added resistivity by about 10% (from −4 to +21%), so it's probably a little low here, unless other charges screen that pull. The rates at the lowest frequencies typically rose by half, and at most nearly threefold, while some others fell. In 56 more tests it moved the lowest resonance by over 10% in about a tenth, and at most by a factor of two.", "Spin–orbit coupling is left out.", "In r²SCAN, the added resistivity at 1e20 per cm³ changes by 4.2% without the finest mesh of wavevectors, by relaxation times.", "In the small supercell, one k-point leaves a force of up to 0.28 eV/Å in r²SCAN on the structure that was relaxed with several. So the defect feels its periodic images strongly there, and the other methods' differences from r²SCAN are less sure.", "The pure crystal's own force constants and scattering rates were calculated once beforehand, in 392 core-hours, which the runs below leave out.", "VASP prints its BRMIX warning once in a charged cell's first, rough run, since that starts from neutral atoms' density. That one is harmless."], "on r²SCAN": ["Left free, it lost some of the symmetry of r²SCAN's structure in the small supercell, but gained only 2 meV by that. The single k-point lacks that symmetry too and is the likely cause, so it was relaxed again with the symmetry held, and that is the structure used."]}, "run_times": ["r²SCAN relaxation in VASP, 4 runs (72 to 256 atoms): 376 to 1,521 s each on 32 vCPUs (AMD EPYC, Intel Xeon).", "r²SCAN relaxation in VASP (72 atoms): 61 s on 16 vCPUs (AMD EPYC).", "r²SCAN force constants in VASP (72 atoms): 1,369 s on 16 vCPUs (AMD EPYC).", "the change in the force constants, and the supercell's stability, 4 runs: 1 to 2 s each on 4 vCPUs (AMD EPYC).", "r²SCAN force constants in VASP, 6 runs (256 atoms): 1,621 to 3,447 s each on 32 vCPUs (AMD EPYC).", "the T-matrix, and the Boltzmann equation in phono3py, 3 runs: 260 to 368 s each on 16 vCPUs (AMD EPYC, Intel Xeon).", "the scattering's phase shifts, for any resonances, 3 runs: 56 to 88 s each on 16 vCPUs (AMD EPYC, Intel Xeon).", "HSE06 relaxation in VASP (72 atoms): 492 s on 16 vCPUs (AMD EPYC).", "HSE06 force constants in VASP, 2 runs (72 atoms): 439 to 2,333 s each on 16 vCPUs (Intel Xeon).", "PBEsol relaxation in VASP (72 atoms): 141 s on 16 vCPUs (AMD EPYC).", "PBEsol force constants in VASP (72 atoms): 503 s on 16 vCPUs (AMD EPYC)."]}